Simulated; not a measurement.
{"formula": "NiPtGa", "space_group": "P6_3/mmc", "property": "electric field gradients and quadrupole couplings", "method": {"name": "r²SCAN", "program": "our DFT code", "known_error": "These runs use's own PAW data, which differ from the ground state's."}, "notes": ["The gradients are for atoms at rest. Vzz is the tensor's principal value of largest size. A coupling is the size of eQVzz/h, for the isotope's tabulated quadrupole moment Q (Stone, IAEA, INDC(NDS)-0833, 2021).", "Spin–orbit coupling is left out, which can move the gradients at and beside Pt. In our tests it moved some heavy elements' by next to nothing, and Bi's in Bi₂Se₃ by over half.", "We haven't compared a gradient at Pt with measurement, so the known error doesn't cover it."], "caution": "Some of these results are doubtful; see the notes after them.", "structure": {"cell": {"a": 4.1, "c": 5.418}, "sites": [["Ni", "2c", "1/3", "2/3", 0.25], ["Pt", "2a", 0, 0, 0], ["Ga", "2d", "1/3", "2/3", 0.75]], "relaxed_in": "r²SCAN", "starting_structure": "a calculated one from the Alexandria database"}, "values": {"sites": {"Ni": {"Vzz_1e21_V_per_m2": 0.97, "asymmetry": 0.0, "isotope": "61Ni", "quadrupole_coupling_size_MHz": 3.79, "highest_NQR_line_MHz": 1.89}, "Pt": {"Vzz_1e21_V_per_m2": -14.7, "asymmetry": 0.0, "Vzz_axis": "along c (towards a neighbouring Pt)"}, "Ga": {"Vzz_1e21_V_per_m2": 7.37, "asymmetry": 0.0, "isotope": "69Ga", "quadrupole_coupling_size_MHz": 30.5, "highest_NQR_line_MHz": 15.2}}}, "ground_state": {"method": "r²SCAN", "program": "our DFT code", "energy_above_hull_meV_per_atom": 29, "magnetic_order": "none"}, "notes_on_the_results": {"notes": ["By Löwdin's projections in our DFT code, Pt's d orbitals hold 9.01 electrons, and dxy + dx²−y² − (dxz + dyz)/2 − dz² is +0.10, with z along the axis of Vzz. These counts move charge from anions to cations, so they compare only between sites with like neighbours, and to about 0.03 electron. A positive imbalance makes Vzz more positive, but uneven p orbitals, which aren't counted, often outweigh it.", "The gradient at Pt is what is left of large parts that cancel.", "The gradient at Ni is less sure than the known error says. In our repeats of gradients over 0.3 × 10²¹ V/m² that passed our other checks, our DFT code's and VASP's sizes differed by over a quarter at 17 of 48 sites of Ni, against 4% of the sites of most other elements.", "At Ni and Ga, a coarser mesh of k-points may change the gradient by up to a quarter, or by 0.04 × 10²¹ V/m² where it is small.", "The remaining notes are on the crystal's structure and ground state.", "Another structure of this formula, one from OQMD in space group C2/m, lies 17 meV per atom below the crystal."]}, "run_times": {"this_property": ["Our DFT code, r²SCAN single point with electric field gradients (6 atoms, 6,000 k-points): 55 s on 4 vCPUs (Intel Xeon).", "Our DFT code, r²SCAN single point with electric field gradients on a coarser k-mesh as a check (6 atoms, 3,072 k-points): 19 s on 4 vCPUs (Intel Xeon).", "Our DFT code, r²SCAN single point (6 atoms, 1,296 k-points): 22 s on 4 vCPUs (Intel Xeon).", "Together these used 6.4 vCPU-minutes."]}}